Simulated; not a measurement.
{"formula": "Sr6Au3N", "space_group": "P2_1/c", "property": "plasma frequency and Fermi velocity", "method": {"name": "r²SCAN", "program": "The DFT code and BoltzTraP2 26.3.1", "known_error": "In our tests on 28 metals, its plasma frequencies missed the measured ones by 13% in the median and were mostly too high, most of all in the magnets Fe and FeSn, at 1.7 and 2.6 times the measured."}, "notes": ["BoltzTraP2 interpolated the bands from 1854 irreducible k-points. The sums over the Fermi surface are at 300 K, without spin–orbit coupling. The plasma frequency is Drude's, unscreened. All electrons are taken to have one mean free path λ, which isn't calculated. Correlations that make electrons heavier are left out."], "structure": {"cell": {"a": 7.327, "b": 8.023, "c": 12.793, "beta": 123.48}, "sites": [["Sr", "4e", 0.1477, 0.1667, 0.4424], ["Sr", "4e", 0.2806, 0.7104, 0.4375], ["Sr", "4e", 0.3998, 0.0369, 0.2721], ["Au", "2a", 0, 0, 0], ["Au", "4e", 0.2016, 0.0993, 0.7442], ["N", "2d", 0.5, 0, 0.5]], "relaxed_in": "r²SCAN", "starting_structure": "a calculated one from the Alexandria database"}, "values": {"plasma_frequency_eV": 1.35, "rms_fermi_velocity_1e5_m_per_s": 2.41, "resistivity_times_mean_free_path_1e-16_ohm_m2": 71.5, "lowest_plasma_frequency_eV": 1.24, "highest_plasma_frequency_eV": 1.51, "resistivity_times_mean_free_path_along_best_axis_1e-16_ohm_m2": 60.5, "resistivity_times_mean_free_path_along_worst_axis_1e-16_ohm_m2": 84.0}, "ground_state": {"method": "r²SCAN", "program": "dft", "energy_above_hull_meV_per_atom": 47, "magnetic_order": "none"}, "notes_on_the_results": {"notes": ["The plasma frequency is 1.51 eV at 13° from the normal to the ab plane, 1.30 along b and 1.24 at 13° from a, with a root mean square of 1.35. On their own k-mesh, these sums have 0.38 states per eV and atom at the Fermi level.", "The resistivity times λ is 60.5 × 10⁻¹⁶ Ω m² at 15° from the normal to the ab plane, 74.1 along b and 84.0 at 15° from a, with a harmonic mean of 71.5."]}, "run_times": {"this_property": ["r²SCAN single point with band energies, 10 runs (20 atoms, 72 k-points): from 23 s (bands at 40 k-points) to 4.3 min (bands at 927 k-points) on 16 vCPUs (Intel Xeon), summing to 21 min.", "BoltzTraP2, band interpolation and Boltzmann transport, 5 runs (20 atoms, 8 bands): from 2 s (40 irreducible k-points) to 12 s (1,854 irreducible k-points) on 4 vCPUs (AMD EPYC), summing to 22 s.", "Together these used 5.5 vCPU-hours."]}}